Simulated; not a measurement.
{"formula": "MnNiPtIn", "space_group": "F-43m", "property": "relaxed structure and formation energy", "method": {"name": "r²SCAN", "program": "our DFT code", "known_error": "On magnetic metals in our tests, it missed measured formation enthalpies by 0.08 eV per atom and volumes by 2% on average. Its competing phases and elements may have used any of our builds. Put on one zero, their energies agreed within 0.13 meV per atom in nine of ten, but about one magnetic run in fifty ended in another state."}, "notes": ["A learned potential took the relaxation's first steps, and DFT finished it. No distortion of lower symmetry was looked for, except any that an order of spins or orbitals brings, so the crystal may be unstable against one.", "The values with spin–orbit coupling rest on a further run, with no atom moved and the spins started along c. All the others leave it out. In our tests on six compounds, our DFT code and VASP differed by 0.01 eV per atom on average in the coupling's effect on the formation energy.", "The hull is built from a list of measured and predicted phases of these elements, in the same method. Most of those were relaxed by a learned potential and then loosely by DFT, which in a few left the potential's cell as it was.", "In our tests the cohesive energies of 22 transition metals missed by 0.4 eV per atom on average, and a compound carries its elements' errors in proportion.", "The states at the Fermi level are averaged over about 0.1 eV.", "Our list of phases has no other structure of this formula, so none was compared.", "r²SCAN can give a metal moments that are too large, or that the real one lacks, and can choose the wrong order."], "structure": {"cell": {"a": 6.239}, "sites": [["Mn", "4a", 0, 0, 0], ["Ni", "4c", 0.25, 0.25, 0.25], ["Pt", "4d", 0.75, 0.75, 0.75], ["In", "4b", 0.5, 0.5, 0.5]], "relaxed_in": "r²SCAN", "before_relaxation": {"source": "a calculated one from the Open Quantum Materials Database", "space_group": "F-43m", "cell": {"a": 6.26}, "sites": [["Mn", "4a", 0, 0, 0], ["Ni", "4c", 0.25, 0.25, 0.25], ["Pt", "4d", 0.75, 0.75, 0.75], ["In", "4b", 0.5, 0.5, 0.5]]}}, "values": {"formation_energy_eV_per_atom": -0.4, "energy_above_hull_meV_per_atom": 105, "cohesive_energy_eV_per_atom": 4.39, "band_gap_eV": 0.0, "states_at_fermi_level_per_eV_per_atom": 0.62, "unenhanced_sommerfeld_coefficient_mJ_per_K2_per_mol_of_atoms": 1.46, "density_g_per_cm3": 11.58, "volume_Å3_per_atom": 15.18, "magnetic_order": "ferromagnetic", "kind_of_order_is_decided_in_this_method": true, "net_moment_μB_per_formula_unit": 4.7, "formation_energy_with_spin_orbit_eV_per_atom": -0.387, "band_gap_with_spin_orbit_eV": 0.0, "states_at_fermi_level_with_spin_orbit_per_eV_per_atom": 0.6, "dimensions_of_bonding": 3, "is_polar": false, "nearest_neighbours_Å": {"Mn–Ni": 2.7, "Mn–Pt": 2.7, "Ni–In": 2.7}, "neighbours": {"Mn": "4 Ni at 2.70 Å, 4 Pt at 2.70 Å and 6 In at 3.12 Å", "Ni": "4 In at 2.70 Å, 4 Mn at 2.70 Å and 6 Pt at 3.12 Å", "Pt": "4 Mn at 2.70 Å, 4 In at 2.70 Å and 6 Ni at 3.12 Å", "In": "4 Ni at 2.70 Å, 4 Pt at 2.70 Å and 6 Mn at 3.12 Å"}, "lowest_mixture_of_other_formulas": [{"formula": "PtIn2", "space_group": "Fm-3m", "share_of_atoms": 0.375, "formation_energy_eV_per_atom": -0.608, "structure_is_from": "the Materials Project"}, {"formula": "MnNi3", "space_group": "Pm-3m", "share_of_atoms": 0.25, "formation_energy_eV_per_atom": -0.203, "structure_is_from": "the Materials Project"}, {"formula": "MnPt", "space_group": "P4/mmm", "share_of_atoms": 0.25, "formation_energy_eV_per_atom": -0.76, "structure_is_from": "the Materials Project"}, {"formula": "MnNi", "space_group": "Pm-3m", "share_of_atoms": 0.125, "formation_energy_eV_per_atom": -0.292, "structure_is_from": "the Materials Project"}], "energy_above_that_mixture_meV_per_atom": 105}, "repeats": [{"of": "relaxation and ground state", "report": ["VASP relaxed MnNiPtIn again in r²SCAN, from our DFT code's structure but with its own starting spins, with VASP's own PAW files and energies of the elements. Our DFT code's values are in brackets.", "It has space group F-43m, with a = 6.242 Å (6.239 Å).", "Formation energy: −0.399 eV per atom (−0.400).", "Volume: 15.20 Å³ per atom (15.18).", "Gap: 0.00 eV (0.00).", "Net moment: 4.74 μB per formula unit (4.70).", "Largest site moment: 4.04 μB (4.03).", "Magnetism: ferromagnetic, with a net moment of 4.74 μB per formula unit (μ₀M = 0.908 T). The moments within atomic spheres, whose radii are about 0.4 of each atom's shortest bond and so grow with it, are Mn 4.04, Ni 0.51, Pt 0.20 μB.", "This is the lowest state found from six collinear starts. On the structure relaxed from parallel spins, rougher runs with fewer k-points give the states these energies in meV per Mn or Ni atom, by the share of Mn–Mn pairs that are opposed: parallel, 0; 1/4 at 4.41 Å and half at 6.24 Å, +19.3; half at 4.41 Å and all at 6.24 Å, +24; 2/3 at 4.41 Å and 1/3 at 6.24 Å, +26. With the full k-points, and relaxed only where that promised a gain, the best other state of short period (half at 4.41 Å and all at 6.24 Å) lies 25 meV per Mn or Ni atom higher. An order that turns over less often, as with two layers up and two down, or unevenly, as with one spin in four, lies closer to parallel spins, at +19.3 meV per Mn or Ni atom in the rougher runs, but isn't counted as the best other state. The list leaves out further states, from +41 up.", "The second code searched the magnetic orders by itself, so its value may be for other orders than the first code's. It also counts other atoms as magnetic, so its value is given for each of those that the first counts."], "run_times": {"this_calculation": ["The learned potential PET-OMat, finite-difference Hessian to precondition DFT's relaxation, 2 runs (4 atoms): 15 to 17 s each on 4 vCPUs (AMD EPYC)."]}}], "notes_on_the_results": {"notes": ["The formation energy is relative to antiferromagnetic δ-Mn (lower in r²SCAN than its usual form), ferromagnetic fcc Ni, fcc Pt and tetragonal In."]}, "run_times": {"relaxation_and_ground_state": ["The learned potential PET-OMat, first guess at the structure, which DFT may not use (4 atoms): 13 s on 4 vCPUs (AMD EPYC).", "Our DFT code, r²SCAN single point, 7 runs (spin-polarised): from 7 s (4 atoms, 5×5×5 k-mesh) to 58 s (16 atoms, 128 k-points, light settings) on 4 vCPUs (Intel Xeon), summing to 2.4 min.", "Our DFT code, r²SCAN single point (8 atoms, 864 k-points, spin-polarised): 18 s on 16 vCPUs (Intel Xeon).", "Our DFT code, r²SCAN relaxation (4 atoms, 9×9×9 k-mesh, spin-polarised, 4 steps): 14 s on 4 vCPUs (Intel Xeon).", "Our DFT code, r²SCAN relaxation (4 atoms, 15×15×15 k-mesh, spin-polarised, 4 steps): 11 s on 16 vCPUs (Intel Xeon).", "Our DFT code, r²SCAN single point with band energies (4 atoms, 15×15×15 k-mesh, bands at 132 k-points, spin-polarised): 43 s on 4 vCPUs (Intel Xeon).", "Our DFT code, r²SCAN single point with density of states (4 atoms, 13×13×13 k-mesh, spin-polarised): 29 s on 4 vCPUs (Intel Xeon).", "Our DFT code, r²SCAN+SOC single point with density of states (4 atoms, 13×13×13 k-mesh): 50 s on 16 vCPUs (Intel Xeon).", "Together these used 37 vCPU-minutes."]}}